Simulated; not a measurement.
{"formula": "Ba2MgZnSb4", "space_group": "I-4m2", "property": "electric field gradients and quadrupole couplings", "method": {"name": "r²SCAN+rVV10", "program": "dft", "known_error": "In our tests on 74 crystals, 83 quadrupole couplings of various elements lay typically 10% from the measured ones, and within 25% four times in five, though small ones can be far off."}, "notes": ["The gradients are for atoms at rest. Vzz is the tensor's principal value of largest size. A coupling is the size of eQVzz/h, for the isotope's tabulated quadrupole moment Q (Stone, IAEA, INDC(NDS)-0833, 2021). A site's number counts its element's sites in the structure's order.", "Spin–orbit coupling is left out, which can move the gradients at and beside Sb. In our tests it moved some heavy elements' by next to nothing, and Bi's in Bi₂Se₃ by over half."], "caution": "Some of these results are doubtful; see the notes after them.", "structure": {"cell": {"a": 4.476, "c": 24.607}, "sites": [["Ba", "4e", 0, 0, 0.1125], ["Mg", "2c", 0, 0.5, 0.25], ["Zn", "2d", 0, 0.5, 0.75], ["Sb", "4e", 0, 0, 0.319], ["Sb", "4f", 0, 0.5, 0.5003]], "relaxed_in": "r²SCAN+rVV10", "starting_structure": "a calculated one from the Open Quantum Materials Database"}, "values": {"sites": {"Ba": {"Vzz_1e21_V_per_m2": -0.7, "asymmetry": 0.94, "isotope": "137Ba", "quadrupole_coupling_size_MHz": 3.98, "highest_NQR_line_MHz": 2.26}, "Mg": {"Vzz_1e21_V_per_m2": -0.38, "asymmetry": 0.0, "isotope": "25Mg", "quadrupole_coupling_size_MHz": 1.81, "highest_NQR_line_MHz": 0.543}, "Zn": {"Vzz_1e21_V_per_m2": -0.01}, "Sb1": {"Vzz_1e21_V_per_m2": -13.3, "asymmetry": 0.66, "Vzz_axis": "at right angles to c", "isotope": "121Sb", "quadrupole_coupling_size_MHz": 175, "highest_NQR_line_MHz": 48.9}, "Sb2": {"Vzz_1e21_V_per_m2": -53.5, "asymmetry": 0.19, "Vzz_axis": "along c", "isotope": "121Sb", "quadrupole_coupling_size_MHz": 702, "highest_NQR_line_MHz": 209}}}, "ground_state": {"method": "r²SCAN+rVV10", "program": "dft", "energy_above_hull_meV_per_atom": 4, "magnetic_order": "none"}, "notes_on_the_results": {"notes": ["By Löwdin's projections, Sb1's p orbital along the axis of Vzz holds 1.53 electrons, and the two across it 1.45 each on average; Sb2's p orbital along the axis of Vzz holds 1.48 electrons, and the two across it 0.96 each on average. These counts move charge from anions to cations, so they compare only between sites with like neighbours, and to about 0.03 electron. In our tests such counts followed large changes of a gradient, but not always those of about 10%.", "At Ba, Mg and Zn, a coarser mesh of k-points may change the gradient by up to a quarter, or by 0.04 × 10²¹ V/m² where it is small.", "At Zn the asymmetry comes out as 0.00, and 67Zn's coupling and highest NQR line as 0.044 and 0.013 MHz. Only Vzz is given as a value, and it shows only that the gradient is near zero, since in a metal so small a one may be mostly the k-mesh's noise.", "Where the asymmetry is near 1, Vzz's sign and axis say little.", "The remaining notes are on the crystal's structure and ground state.", "Spin–orbit coupling takes the ground state's density of states at the Fermi level from 0.12 to 0.01 per eV per atom."]}, "run_times": {"this_property": ["r²SCAN+rVV10 single point with electric field gradients, 2 runs (8 atoms): 16 s (800 k-points) and 25 s (1,600 k-points) on 16 vCPUs (AMD EPYC).", "r²SCAN+rVV10 single point (8 atoms, 400 k-points): 42 s on 4 vCPUs (AMD EPYC).", "Together these used 14 vCPU-minutes."]}}